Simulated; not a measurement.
{"formula": "NbVSe4", "space_group": "P2/m", "property": "band gap", "method": {"name": "HSE06, without phonons or spin–orbit coupling", "program": "dft", "known_error": "In our tests HSE06 left no gap in two magnets that are measured to have one of about 1 eV or more."}, "notes": ["The calculation keeps the crystal's symmetry, so it could miss a gap that needs orbitals or charges to order, or atoms to pair.", "The remaining notes are on the crystal's structure and ground state.", "Without a U, r²SCAN+rVV10 can turn an insulating sulfide or selenide with moments into a metal, as r²SCAN did GaV₄S₈ in our tests, though most such metals had no gap in HSE06 either.", "r²SCAN+rVV10 can give a metal moments that are too large, or that the real one lacks, and can choose the wrong order."], "caution": "The crystal's structure or ground state is in some doubt; see the notes after the results.", "values": {"band_gap_eV": 0.0}, "structure": {"cell": {"a": 6.01, "b": 3.447, "c": 6.685, "beta": 107.27}, "sites": [["Nb", "1a", 0, 0, 0], ["V", "1e", 0.5, 0.5, 0], ["Se", "2m", 0.2588, 0, 0.7534], ["Se", "2n", 0.2564, 0.5, 0.2533]], "relaxed_in": "r²SCAN+rVV10", "starting_structure": "a calculated one from the Alexandria database"}, "ground_state": {"method": "r²SCAN+rVV10", "program": "dft", "energy_above_hull_meV_per_atom": 34, "band_gap_eV": 0.0, "magnetic_order": "antiferromagnetic"}, "notes_on_the_results": {"notes": ["The valence and conduction bands overlap, by at least 0.37 eV.", "The remaining notes are on the crystal's structure and ground state.", "In its magnetic order, a distortion shifts atoms by up to 0.01 Å, which is averaged out in the structure that is given."]}, "run_times": {"this_property": ["HSE06 single point with band energies, 2 runs (24 atoms, 36 k-points, bands at 12 k-points, spin-polarised): 2.2 to 2.3 min each on 32 vCPUs (AMD EPYC).", "PBEsol+U single point, 2 runs (24 atoms, 6 k-points, spin-polarised): 12 to 18 s each on 4 vCPUs (AMD EPYC).", "PBEsol+U search for the lowest filling of the orbitals (24 atoms, 6 k-points, spin-polarised, light settings): 6.0 min on 4 vCPUs (AMD EPYC).", "Together these used 2.8 vCPU-hours."]}}